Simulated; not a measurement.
{"formula": "CdSiAs2", "space_group": "I-42d", "property": "relaxed structure and ground state", "method": {"name": "HSEsol", "program": "dft", "in_general": "The crystal is relaxed with density functional theory in a plane-wave PAW code, using HSEsol, a hybrid of PBEsol with a quarter of exact exchange at short range, with spin. DFT starts from a learned potential's guess (PET-MAD or PET-OMat) where that lies near the starting structure, and from the starting structure too where the guess goes far. A few collinear magnetic orders are tried wherever a moment survives, and the relaxation keeps the starting symmetry unless such an order lowers it. All this is at 0 K, for perfectly ordered crystals, without zero-point energy, spin–orbit coupling, a Hubbard U or long-range dispersion forces. Here r²SCAN relaxes each crystal first and searches its magnetic orders. HSEsol then relaxes it again on a coarser k-mesh, and its energy is corrected to the usual mesh by the change that r²SCAN shows between the two. In HSE06, where we tested it, that leaves an error of about 2 meV per atom in an insulator, and up to 20 in a metal. Where both functionals give a crystal no moments and a gap of over 0.15 eV, and r²SCAN shows that the coarser mesh displaces its structure, that is corrected in the same way.", "caveats": ["HSEsol keeps HSE06's screening length, which HSE06's authors chose partly by its agreement with 13 solids' measured band gaps, and this crystal may have been among them."]}, "structure": {"cell": {"a": 5.854, "c": 10.895}, "sites": [["Cd", "4a", 0, 0, 0], ["Si", "4b", 0, 0, 0.5], ["As", "8d", 0.2891, 0.25, 0.125]], "relaxed_in": "HSEsol", "starting_structure": "a calculated one from the Materials Project", "before_relaxation": {"space_group": "I-42d", "cell": {"a": 5.915, "c": 10.983}, "sites": [["Cd", "4a", 0, 0, 0], ["Si", "4b", 0, 0, 0.5], ["As", "8d", 0.2907, 0.25, 0.125]]}}, "values": {"volume_Å3_per_atom": 23.33, "density_g_per_cm3": 5.17, "formation_energy_eV_per_atom": -0.192, "band_gap_eV": 1.54, "least_direct_gap_eV": 1.54, "magnetic_order": "none"}, "notes_on_the_results": {"notes": ["Relaxed CdSiAs₂: space group I-42d, 8 atoms in the primitive cell, 23.33 Å³ per atom, 5.17 g/cm³", "Neighbours: Cd has 4 As at 2.62 Å [CdAs₄ tetrahedron, angles 106 to 117°]. Si has 4 As at 2.35 Å [SiAs₄ tetrahedron]. As has 2 Si at 2.35 Å (117° apart) and 2 Cd at 2.62 Å. The shortest Cd–Cd distance is 4.00 Å, Cd–Si 4.00 Å and Si–Si 4.00 Å.", "Formation energy: −0.192 eV per atom, from hcp Cd (space group P6_3/mmc), Si (space group Fd-3m) and black As (space group Cmce; HSEsol puts this form 19 meV per atom lower than grey As).", "Magnetism: no moments.", "r²SCAN had relaxed the crystal to 23.94 Å³ per atom.", "Band gap (HSEsol): 1.54 eV, direct, at Γ. On this structure r²SCAN's gap is 1.28 eV, and direct."]}, "run_times": {"this_calculation": ["r²SCAN single point, 4 runs (8 atoms): from 9 s (32 k-points) to 19 s (256 k-points) on 4 vCPUs, summing to 63 s.", "r²SCAN relaxation (8 atoms, 75 k-points, 5 steps): 21 s on 4 vCPUs (Intel Xeon).", "HSEsol relaxation (8 atoms, 32 k-points, 4 steps): 61 s on 16 vCPUs (AMD EPYC).", "r²SCAN single point with band energies, 2 runs (8 atoms, 75 k-points): 10 s (bands at 11 k-points) and 15 s (bands at 38 k-points) on 4 vCPUs.", "HSEsol single point with band energies (8 atoms, 75 k-points, bands at 3 k-points): 80 s on 16 vCPUs (Intel Xeon).", "Together these used 45 vCPU-minutes."]}}